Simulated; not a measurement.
{"film": "hydrogenated amorphous silicon carbide (SiC:H) with 42% H", "guest": "Zr", "method": "Plane-wave PAW DFT in our DFT code, at Γ, in fixed periodic cells with one added atom of the guest. Many starts were proposed by a learned potential, and r²SCAN found every structure here, with a cutoff of 330 eV, coarse grids and a held total spin. Energies are single points at those structures, with a free spin and the program's search for lower electronic states, in r²SCAN, r²SCAN+rVV10 and PBEsol at 570 eV, and in HSE06 and DD-PBE0 at 510 eV. (The cutoffs are smooth, and the program's warnings quote their upper ends, 10% higher.) Another method may prefer another site, spin or path than r²SCAN's. DD-PBE0 is PBE0 with 1/ε∞ of exact exchange, here 0.24. A full shell with a wide gap was tested for a magnetic state only in r²SCAN. There is no spin–orbit coupling, and no thermal or zero-point term. A cell's highest filled and lowest empty Kohn–Sham levels are given where they lie at the guest, shifted for its images, which can put them outside the gap.", "cells": "The film is modelled by 5 periodic cells, with no surface, which were chosen from 12 for a low energy and a wide gap. Each was built from chosen groups, with no dangling bond, by Wooten, Winer and Weaire's bond switching on our own rough springs, at a chosen 1.95 g/cm³, so its chemistry is assumed, and a deposited film has more defects. The learned potential PET-MAD-S 1.6 then relaxed each, with or without a brief anneal, and kept whichever of 70 or more local disturbances lowered it, and r²SCAN+rVV10 relaxed it to zero stress. This record uses 3 of them.", "check_against_measurements": "We found no measured energy of solution or charge level to check these against. Ten ions' bonds in silica, two silicate glasses and As₂Se₃ were a mean of 3.7% from those in X-ray absorption, and mostly too long, which missed our mark of 3%. The measured ions have compensating charges nearby, which these lack, and six are in a glass of another composition.", "known_errors": "Cells scatter by a median 0.14 eV, and in 10 trials another seed's first search moved the stablest energy by a mean of 0.15 eV (each about 6% of a typical one), and at worst by 0.65 eV. In cells four times as large, 9 energies at charge +1 moved by a mean of 0.02 eV (about 1%), 16 at +2 by 0.10 eV (2%), and 10 at higher charges by 0.25 eV (5%), and at worst by 0.53 eV. About a tenth of charged sites have a potential that is centred away from the guest, and can be further off. VASP's r²SCAN, at the same structures, differed from 21 energies of solution by a mean of 0.04 eV (1.5%). A search twice as hard found a site over 0.1 eV lower for 16 of 81 charges, and ended that much higher for 3. Real films have rarer and deeper sites, and other defects, than a few small cells do, and their density may differ.", "film_alone": {"atoms_in_a_cell": {"Si": 40, "C": 44, "H": 60}, "density_g_per_cm3": 1.98, "r²SCAN_permittivity_at_Γ_as_a_median_of_three_cells": {"static": 5.76, "optical": 4.25}, "gap_at_Γ_eV": {"r²SCAN": 3.09, "r²SCAN+rVV10": 3.06, "PBEsol": 2.67, "HSE06": 3.7, "DD-PBE0": 4.37}}, "definitions": "An energy of solution is that of moving one atom from its own crystal (hcp Zr, relaxed in each semilocal method on a dense mesh), or from the vacuum, to the lowest site found in a cell. Any electrons go to or from the middle of that method's gap. A real contact sets another Fermi level, and each eV higher adds the charge × 1 eV, so a negative energy needn't mean that the metal dissolves. A charge is the whole cell's, and needn't be the guest's oxidation state. Its images are corrected by Kumagai and Oba's scheme. Charges from 0 to +3 were tried. A learned potential relaxed over 100 starts in a cell, in its voids and its bonds, and at each charge r²SCAN relaxed the lowest few and some others. In cell 2 r²SCAN also started from low sites found there for V. The guest replaces no atom, so a slow reaction with the film could end lower. A charge has values only if r²SCAN leaves no loose electron, hole or spin in the film in at least half of the cells, though the film's own bonds may take up or give a pair of electrons. A level under 0 or over the gap lies in a band. Two of the film's atoms count as bonded up to 0.33 Å over their covalent radii's sum, unless both are Si, Ge, B or P and they share two or more N, O or C neighbours. A bond is listed as broken or made only if their distance also changes by over 0.5 Å, and a metal's contacts with metals, Si or Ge aren't listed.", "stablest_charge_at_mid-gap": {"r²SCAN": "0", "r²SCAN+rVV10": "0", "PBEsol": "0", "HSE06": "0", "DD-PBE0": "0"}, "its_mean_energy_of_solution_eV": {"from_its_crystal": {"r²SCAN": 0.49, "r²SCAN+rVV10": 0.41, "PBEsol": 0.77}, "from_the_free_atom": {"r²SCAN": -5.17, "r²SCAN+rVV10": -5.55, "PBEsol": -6.01, "HSE06": -5.03, "DD-PBE0": -5.05}}, "references'_moments_μB": {"the_free_atom": 4.0}, "by_charge": {"0": {"mean_from_its_crystal_eV": {"r²SCAN": 0.49, "r²SCAN+rVV10": 0.41, "PBEsol": 0.77}, "mean_from_the_free_atom_eV": {"r²SCAN": -5.17, "r²SCAN+rVV10": -5.55, "PBEsol": -6.01, "HSE06": -5.03, "DD-PBE0": -5.05}, "r²SCAN_lowest_sites": {"cell 1": {"from_its_crystal_eV": -0.03, "film's_bonds_changed": {"broken": {"Si–H": 2, "Si–C": 2, "C–H": 4}, "made": {"Si–C": 1, "Si–H": 2, "C–H": 3}}, "neighbours_Å": "H 1.83, H 1.98, H 2.01, C 2.15, C 2.35, Si 2.67", "cell's_moment_μB": 0, "highest_filled_level": {"over_the_film's_valence_edge_eV": 0.19, "share_on_the_guest": 0.2}, "lowest_empty_level": {"over_the_film's_valence_edge_eV": 2.47, "share_on_the_guest": 0.37}, "atoms_within_3.6_Å_of_the_guest_xyz": "H 0.72 -0.04 1.69; H 0.44 -1.75 0.82; H -1.39 0.93 1.13; C 1.42 0.93 -1.32; H 1.29 1.83 -0.66; C -1.97 -1.29 0.03; Si 0.69 -1.88 -1.77; Si -0.79 -2.63 0.33; H -2.00 1.14 -1.66; Si -2.43 -0.21 1.45; H -1.63 2.44 -0.47; Si 3.06 0.05 -0.95; H 2.43 -1.69 1.52; H 2.14 1.11 2.36; C 2.63 -1.81 -1.26; H -0.83 -0.70 3.30; C -2.44 0.53 -2.45; Si -2.91 -1.13 -1.58; H -1.60 0.33 -3.11"}, "cell 2": {"from_its_crystal_eV": 0.42, "film's_bonds_changed": {"broken": {"Si–C": 3}, "made": {"Si–Si": 1}}, "neighbours_Å": "H 1.98, C 2.14, C 2.19, C 2.34, Si 2.52", "cell's_moment_μB": 0, "lowest_empty_level": {"over_the_film's_valence_edge_eV": 2.4, "share_on_the_guest": 0.48}}, "cell 3": {"from_its_crystal_eV": 1.1, "film's_bonds_changed": {"broken": {"Si–C": 3}, "made": {"Si–Si": 1}}, "neighbours_Å": "C 2.17, C 2.20, C 2.26, H 2.48, H 2.57, H 2.59, Si 2.59", "cell's_moment_μB": 0, "highest_filled_level": {"over_the_film's_valence_edge_eV": 0.08, "share_on_the_guest": 0.17}, "lowest_empty_level": {"over_the_film's_valence_edge_eV": 2.14, "share_on_the_guest": 0.52}, "atoms_within_3.6_Å_of_the_guest_xyz": "C -2.12 0.42 -0.08; C 0.75 0.63 1.97; C 1.78 1.27 -0.56; H 1.78 -1.65 0.50; H -0.31 0.63 -2.47; H 0.25 -2.57 0.22; Si -2.10 -1.50 -0.27; Si 2.41 0.61 1.07; C 1.30 -2.63 0.59; H 2.93 -0.77 1.06; Si 0.98 3.04 -0.37; H 0.73 -2.17 -2.36; C -1.17 1.21 -2.83; Si -2.64 1.21 -1.66; Si 0.63 2.48 2.42; Si -3.15 0.96 1.34"}}}, "+1": {"mean_from_its_crystal_eV": {"r²SCAN+rVV10": 1.38, "PBEsol": 1.57}, "mean_from_the_free_atom_eV": {"r²SCAN": -4.16, "r²SCAN+rVV10": -4.57, "PBEsol": -5.21, "HSE06": -4.11, "DD-PBE0": -4.13}, "r²SCAN_lowest_sites": {"cell 1": {"from_its_crystal_eV": 1.34, "charge_correction_in_that_eV": 0.32, "film's_bonds_changed": {"broken": {"Si–H": 2, "Si–C": 2, "C–H": 4}, "made": {"Si–C": 1, "Si–H": 2, "C–H": 3}}, "neighbours_Å": "H 1.82, H 1.97, H 1.99, C 2.15, C 2.29, Si 2.88", "cell's_moment_μB": 1.0, "guest's_Hirshfeld_moment_μB": 0.3, "lowest_empty_level": {"over_the_film's_valence_edge_eV": 0.42, "share_on_the_guest": 0.24}, "atoms_within_3.6_Å_of_the_guest_xyz": "H 0.68 -0.02 1.69; H 0.45 -1.78 0.71; H -1.36 0.96 1.08; C 1.38 0.92 -1.37; C -1.92 -1.24 -0.05; H 1.23 1.83 -0.74; Si -0.82 -2.64 0.29; Si -2.43 -0.18 1.41; Si 0.78 -2.01 -1.91; H -2.00 1.17 -1.72; H -1.65 2.45 -0.52; Si 3.05 0.08 -1.00; H 2.39 -1.66 1.47; H 2.12 1.11 2.29; C 2.61 -1.79 -1.31; H -0.84 -0.69 3.27; Si -2.92 -1.09 -1.65; C -2.45 0.56 -2.51; H -1.62 0.36 -3.18"}, "cell 2": {"from_its_crystal_eV": 1.24, "charge_correction_in_that_eV": 0.29, "film's_bonds_changed": {"broken": {"Si–C": 3}, "made": {"Si–Si": 1, "Si–C": 1}}, "neighbours_Å": "H 2.07, H 2.11, C 2.12, C 2.28, C 2.53", "cell's_moment_μB": 1.0, "guest's_Hirshfeld_moment_μB": 0.59, "highest_filled_level": {"over_the_film's_valence_edge_eV": 0.34, "share_on_the_guest": 0.46}, "atoms_within_3.6_Å_of_the_guest_xyz": "H -0.49 0.40 1.97; H -1.70 -1.20 0.37; C 1.25 1.71 0.06; C 1.40 -1.23 1.31; C -0.96 -0.94 -2.15; Si -1.09 -2.20 -0.65; Si 2.25 0.88 -1.33; Si 0.29 -0.75 2.73; Si 1.17 -2.64 0.09; Si 0.81 -0.39 -2.80; Si 0.05 2.88 -0.86; H -2.48 1.61 1.05; Si -2.23 0.60 -2.22; H -3.09 0.31 -1.05; Si 3.11 -0.55 1.24; H -0.33 2.42 2.39; H -1.97 -1.35 2.49; Si 2.05 2.28 1.70; C -1.47 2.35 -2.17; C 3.53 -0.18 -0.57"}, "cell 3": {"charge_correction_in_that_eV": 0.27, "film's_bonds_changed": {"broken": {"C–H": 1}}, "neighbours_Å": "H 1.90, H 2.08, H 2.13, H 2.16, C 2.17, H 2.35, H 2.44", "cell's_moment_μB": 1.0, "guest's_Hirshfeld_moment_μB": 0.67, "highest_filled_level": {"over_the_film's_valence_edge_eV": 0.27, "share_on_the_guest": 0.47}, "lowest_empty_level": {"over_the_film's_valence_edge_eV": 1.61, "share_on_the_guest": 0.38}}}}, "+2": {"mean_from_its_crystal_eV": {"r²SCAN+rVV10": 3.21, "PBEsol": 3.09}, "mean_from_the_free_atom_eV": {"r²SCAN+rVV10": -2.75, "PBEsol": -3.7, "HSE06": -2.42, "DD-PBE0": -2.43}, "r²SCAN_lowest_sites": {"cell 1": {"from_its_crystal_eV": 2.96, "charge_correction_in_that_eV": 1.09, "film's_bonds_changed": {"broken": {"C–H": 1}}, "neighbours_Å": "H 1.85, H 2.10, H 2.11, C 2.22, C 2.40, C 2.57, Si 2.72", "cell's_moment_μB": 0, "lowest_empty_level": {"over_the_film's_valence_edge_eV": 0.42, "share_on_the_guest": 0.38}}, "cell 2": {"from_its_crystal_eV": 2.58, "charge_correction_in_that_eV": 1.15, "film's_bonds_changed": {"broken": {"Si–C": 3}, "made": {"Si–Si": 1, "Si–C": 1}}, "neighbours_Å": "H 2.06, H 2.09, C 2.09, C 2.17, C 2.53", "cell's_moment_μB": 0, "lowest_empty_level": {"over_the_film's_valence_edge_eV": 0.02, "share_on_the_guest": 0.46}}, "cell 3": {"charge_correction_in_that_eV": 1.15, "film's_bonds_changed": {"broken": {"Si–H": 1, "Si–C": 1}, "made": {"Si–Si": 1}}, "neighbours_Å": "H 1.82, C 2.09, H 2.32, C 2.37, C 2.43, C 2.55, C 2.60, Si 2.74", "cell's_moment_μB": 0, "lowest_empty_level": {"over_the_film's_valence_edge_eV": 0.58, "share_on_the_guest": 0.49}}}}}, "charges_with_no_value": {"+3": "In r²SCAN a hole lies in the film, or in a new bond between its anions, in most or all of the cells."}, "doubts": ["Some of these results are doubtful; see the notes after them."], "notes_on_the_results": {"doubts": ["No lower charge than the stablest was tried.", "At charge +2 in cell 3, the film ends 1.25 eV lower in r²SCAN once the guest is taken out again, and that gain isn't counted."]}, "run_times": ["the guest's starting places, by geometry alone, 3 runs: 12 to 20 s each on 4 vCPUs (AMD EPYC 9755).", "relaxations with a learned potential, and not DFT, 24 runs (145 atoms): 5 to 34 s each on one shared H100.", "relaxations at each charge, in r²SCAN at the searches' cutoff, in our DFT code, 3 runs (145 atoms): 118 to 171 s each on one H100.", "relaxations at each charge, in r²SCAN at the searches' cutoff, in our DFT code, 6 runs (145 atoms): 159 to 737 s each on 4 vCPUs (AMD EPYC 9755).", "single points in r²SCAN, then r²SCAN+rVV10, then PBEsol, with the search for lower states, in our DFT code, 12 runs (144 to 145 atoms): 31 to 270 s each on 8 vCPUs (AMD EPYC, AMD EPYC 9755).", "single points in HSE06, then DD-PBE0, with the search for lower states, in our DFT code, 3 runs (144 atoms): 13 to 19 s each on one H200.", "relaxations of the film with the guest taken out, in r²SCAN at the searches' cutoff, in our DFT code, 5 runs (144 atoms): 143 to 518 s each on 4 vCPUs (AMD EPYC 9755).", "single points in r²SCAN, with the search for lower states, in our DFT code, 5 runs (144 atoms): 62 to 200 s each on 8 vCPUs (AMD EPYC 9755).", "single points in HSE06, then DD-PBE0, with the search for lower states, in our DFT code, 9 runs (145 atoms): 23 to 51 s each on one H100.", "the free atom in r²SCAN, in our DFT code (1 atoms): 1,480 s on 8 vCPUs (AMD EPYC 9755).", "the free atom in r²SCAN+rVV10, in our DFT code (1 atoms): 1,393 s on 8 vCPUs (AMD EPYC 9755).", "the free atom in PBEsol, in our DFT code (1 atoms): 1,204 s on 8 vCPUs (AMD EPYC 9755).", "the free atom in HSE06, in our DFT code (1 atoms): 2,988 s on 8 vCPUs (AMD EPYC 9755).", "the free atom in DD-PBE0, in our DFT code (1 atoms): 1,268 s on 8 vCPUs (AMD EPYC 9755).", "the guest's own crystal, relaxed in r²SCAN, in our DFT code (2 atoms): 22 s on 8 vCPUs (AMD EPYC 9755).", "the guest's own crystal, relaxed in r²SCAN+rVV10, in our DFT code (2 atoms): 23 s on 8 vCPUs (AMD EPYC 9755).", "the guest's own crystal, relaxed in PBEsol, in our DFT code (2 atoms): 19 s on 8 vCPUs (AMD EPYC 9755)."]}